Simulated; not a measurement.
{"formula": "Ba2AuGe", "space_group": "P2_1/m", "property": "orbital make-up of the electronic states", "method": {"name": "r²SCAN, with Löwdin's projections of the states", "program": "our DFT code", "known_error": "In our tests on 61 crystals, our DFT code and VASP agreed within 0.05 eV on a centre and 1 point on a share nine times in ten, but another choice of orbitals often changes a share by 10 to 60% of itself, and typically moves a centre by 0.1 eV, or by 0.3 for an early metal's d and 0.7 for a metal's p."}, "notes": ["Our DFT code projects the states on free atoms' orbitals, made orthogonal by Löwdin's method, and our own script averages over energy, so counts and shares are approximate.", "A shell's centre is the mean energy of the middle 80% of its filled states, over all its element's atoms, and its marks are the means around their 10% and 90% points. Its count includes its share of the bonds, so a formally empty shell has one too.", "Energies are from the Fermi level, and states are counted down to −12 eV, or −17 for Ba 5p, Ge 4s and Ge 4p. A shell may have gaps between its marks, so its centre is a mean and needn't be a level. Weight in a distant band can pull a mark far out, and the centre too.", "Densities of states are of both spins, and are converged to about 5%, except beside narrow peaks and in dips. Those at the Fermi level are averaged over about 0.1 eV, so beside a steep edge they take in its tail.", "The rest of the states lies in shells that aren't named, such as most elements' outer s, or in no orbital, as between the atoms. Most metals' empty p shells aren't projected on, so their neighbours' counts and shares take in part of that weight.", "The empty d shell of Ba is projected on for the shares, and not for the counts.", "The d shell of Ba is wide enough to take in part of the neighbours' states, so its weight at the Fermi level can be too high.", "These states are calculated without spin–orbit coupling, which would split Au 5d and Ba 5p."], "structure": {"cell": {"a": 6.437, "b": 4.763, "c": 9.282, "beta": 108.11}, "sites": [["Ba", "2e", 0.2064, 0.25, 0.424], ["Ba", "2e", 0.713, 0.25, 0.9334], ["Au", "2e", 0.176, 0.25, 0.7772], ["Ge", "2e", 0.6503, 0.25, 0.2829]], "relaxed_in": "r²SCAN", "starting_structure": "a calculated one from the Alexandria database"}, "values": {"filled_shells": {"Ba 5p": {"electrons_per_atom": 6.0, "centre_eV": -14.13, "lower_mark_eV": -14.4, "upper_mark_eV": -13.9}, "Au 5d": {"electrons_per_atom": 9.8, "centre_eV": -4.59, "lower_mark_eV": -4.9, "upper_mark_eV": -4.1}, "Ge 4s": {"electrons_per_atom": 1.8, "centre_eV": -7.87, "lower_mark_eV": -8.5, "upper_mark_eV": -4.0}, "Ge 4p": {"electrons_per_atom": 4.0, "centre_eV": -1.55, "lower_mark_eV": -4.9, "upper_mark_eV": -0.4}}, "states_at_the_fermi_level_per_eV_per_atom": 0.62, "mean_states_per_eV_per_atom_in_ranges_from_the_fermi_level": {"−1.5 to 0 eV": 0.7, "−0.3 to 0 eV": 0.63, "0 to 0.3 eV": 0.69, "0 to 1.5 eV": 0.83}, "shares_at_the_fermi_level_percent": {"Ba 5d": 50, "Ge 4p": 27, "Au 5d": 3, "Ge 4s": 1, "the rest": 19}, "states_at_the_fermi_level_per_eV_per_atom_of_its_element": {"Ba 5d": 0.62, "Au 5d": 0.077, "Ge 4s": 0.03, "Ge 4p": 0.67}}, "ground_state": {"method": "r²SCAN", "program": "our DFT code", "energy_above_hull_meV_per_atom": 74, "magnetic_order": "none"}, "notes_on_the_results": {"notes": ["Within 1.5 eV of the Fermi level the density of states, per eV and atom and averaged over about 0.1 eV, is highest (1.35) at +1.25 eV. Within 1.5 eV of the Fermi level it is lowest (0.25) at −0.50 eV."]}, "run_times": {"this_property": ["Our DFT code, r²SCAN single point with density of states, 2 runs (8 atoms, 192 k-points, 1,232-point k-mesh for the density of states): 44 s to 1.7 min each on 16 vCPUs (Intel Xeon).", "Of these, the runs added for the analysis of the shells (methods run: r²SCAN) used 12 vCPU-minutes.", "Of these, the runs added for the analysis of the Fermi level (methods run: r²SCAN) used 27 vCPU-minutes.", "A calculation may also rest on runs that weren't added for it."]}}